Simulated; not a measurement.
{"formula": "Rb2HgAuI6", "space_group": "C2/m", "property": "band gap", "method": {"name": "HSE06, without phonons or spin–orbit coupling, but for the values that name the coupling", "program": "dft", "known_error": "We have no test on such magnets, and in our tests on 44 magnetic insulators of 3d metals HSE06 missed the measured gap by 0.7 eV on average."}, "notes": ["Whether the gap is direct is judged in the zone of the magnetic cell, which is twice as large as the crystal's primitive cell and folds its bands.", "That is with the moments along c, and is only an estimate, since a magnet's band edges may be other states in the two methods.", "The remaining notes are on the crystal's structure and ground state.", "r²SCAN+rVV10 can choose the wrong magnetic order, or give one to a crystal that really has none."], "caution": "The crystal's structure or ground state is in some doubt; see the notes after the results.", "values": {"band_gap_eV": 0.66, "gap_type": "indirect", "least_direct_gap_eV": 0.79, "band_gap_with_spin_orbit_eV": 0.64, "sizes_of_the_largest_moments_within_atomic_spheres_μB": {"Au": 0.25}}, "structure": {"cell": {"a": 13.155, "b": 7.94, "c": 9.018, "beta": 119.3}, "sites": [["Rb", "4i", 0.2191, 0, 0.7147], ["Hg", "2a", 0, 0, 0], ["Au", "2d", 0, 0.5, 0.5], ["I", "4i", 0.2319, 0, 0.134], ["I", "8j", 0.048, 0.2563, 0.3255]], "relaxed_in": "r²SCAN+rVV10", "starting_structure": "a calculated one from the Alexandria database"}, "ground_state": {"method": "r²SCAN+rVV10", "program": "dft", "energy_above_hull_meV_per_atom": 41, "band_gap_eV": 0.22, "band_gap_with_spin_orbit_eV": 0.2, "magnetic_order": "antiferromagnetic"}, "notes_on_the_results": {"notes": ["The gap with spin–orbit coupling is HSE06's, less the 0.02 eV that the coupling takes from the gap in r²SCAN+rVV10 on this structure.", "The coupling changes the ground state's gap by at most a third, and on average narrows its direct gaps by under a third of the least one, so the bands are taken not to be inverted by it.", "The remaining notes are on the crystal's structure and ground state.", "The ground state's band edges weren't searched for again with spin–orbit coupling, so its gap with that may be too wide."]}, "run_times": {"this_property": ["HSE06 single point with band energies, 2 runs (20 atoms, 12 k-points, spin-polarised): 2.8 min (bands at 8 k-points) and 3.0 min (bands at 7 k-points) on 32 vCPUs (Intel Xeon)."]}}